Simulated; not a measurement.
{"formula": "CuPaSn2S5", "space_group": "Cmc2_1", "property": "electric field gradients and quadrupole couplings", "method": {"name": "r²SCAN+rVV10", "program": "dft", "known_error": "In our tests on 74 crystals, 83 quadrupole couplings of various elements lay typically 10% from the measured ones, and within 25% four times in five, though small ones can be far off."}, "notes": ["The gradients are for atoms at rest. Vzz is the tensor's principal value of largest size. A coupling is the size of eQVzz/h, for the isotope's tabulated quadrupole moment Q (Stone, IAEA, INDC(NDS)-0833, 2021). A site's number counts its element's sites in the structure's order.", "Spin–orbit coupling is left out, which can move the gradients at and beside Pa and Sn. In our tests it moved some heavy elements' by next to nothing, and Bi's in Bi₂Se₃ by over half.", "The remaining notes are on the crystal's structure and ground state.", "Few compounds of Pa have been made, so a missing competing phase is likelier than usual.", "r²SCAN+rVV10 puts Cu's and Ag's filled d levels too high, so such a compound's gap is typically 0.6 to 1.1 eV too narrow, and can close.", "With spin–orbit coupling a gap in r²SCAN+rVV10 is usually too narrow, so it needn't be nearer the real one than the gap without."], "caution": "Some of these results are doubtful; see the notes after them.", "values": {"sites": {"Cu": {"Vzz_1e21_V_per_m2": -3.09, "asymmetry": 0.74, "Vzz_axis": "towards a neighbouring S", "isotope": "63Cu", "quadrupole_coupling_size_MHz": 16.4, "highest_NQR_line_MHz": 8.92}, "Pa": {"Vzz_1e21_V_per_m2": null}, "Sn1": {"Vzz_1e21_V_per_m2": 9.72, "asymmetry": 0.53}, "Sn2": {"Vzz_1e21_V_per_m2": 16.5, "asymmetry": 0.58}, "S1": {"Vzz_1e21_V_per_m2": -5.74, "asymmetry": 0.88, "isotope": "33S", "quadrupole_coupling_size_MHz": 9.63, "highest_NQR_line_MHz": 5.4}, "S2": {"Vzz_1e21_V_per_m2": -6.47, "asymmetry": 0.38, "isotope": "33S", "quadrupole_coupling_size_MHz": 10.9, "highest_NQR_line_MHz": 5.55}, "S3": {"Vzz_1e21_V_per_m2": 4.51, "asymmetry": 0.24, "isotope": "33S", "quadrupole_coupling_size_MHz": 7.56, "highest_NQR_line_MHz": 3.82}, "S4": {"Vzz_1e21_V_per_m2": 5.38, "asymmetry": 0.06, "isotope": "33S", "quadrupole_coupling_size_MHz": 9.03, "highest_NQR_line_MHz": 4.52}, "S5": {"Vzz_1e21_V_per_m2": -5.32, "asymmetry": 0.44, "isotope": "33S", "quadrupole_coupling_size_MHz": 8.93, "highest_NQR_line_MHz": 4.61}}}, "structure": {"cell": {"a": 3.973, "b": 17.651, "c": 12.042}, "sites": [["Cu", "4a", 0, 0.0703, 0], ["Pa", "4a", 0, 0.2961, 0.4274], ["Sn", "4a", 0, 0.3821, 0.8012], ["Sn", "4a", 0, 0.4131, 0.1702], ["S", "4a", 0, 0.0081, 0.1667], ["S", "4a", 0, 0.1446, 0.4452], ["S", "4a", 0, 0.1931, 0.0693], ["S", "4a", 0, 0.2254, 0.7826], ["S", "4a", 0, 0.4449, 0.401]], "relaxed_in": "r²SCAN+rVV10", "starting_structure": "a calculated one from the Alexandria database"}, "ground_state": {"method": "r²SCAN+rVV10", "program": "dft", "energy_above_hull_meV_per_atom": 29, "magnetic_order": "none"}, "notes_on_the_results": {"notes": ["In 10²¹ V/m², Vzz comes out as +26.6 (asymmetry 0.53) at Pa. That isn't given as a value, since the f shell may be partly filled, and this calculation can't be relied on for which of its orbitals are filled.", "By Löwdin's projections, Cu's d orbitals hold 9.72 electrons, and dxy + dx²−y² − (dxz + dyz)/2 − dz² is −0.02, with z along the axis of Vzz. These counts move charge from anions to cations, so they compare only between sites with like neighbours, and to about 0.03 electron. A positive imbalance makes Vzz more positive, but uneven p orbitals, which aren't counted, often outweigh it.", "Where the asymmetry is near 1, Vzz's sign and axis say little."]}, "run_times": {"this_property": ["r²SCAN+rVV10 single point with electric field gradients (18 atoms, 120 k-points): 23 s on 16 vCPUs (AMD EPYC).", "r²SCAN+rVV10 single point (18 atoms, 120 k-points): 27 s on 16 vCPUs (AMD EPYC).", "Together these used 13 vCPU-minutes."]}}